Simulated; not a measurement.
{"formula": "MgZr3N4", "space_group": "I4/mmm", "property": "optical response and colour of a metal", "method": {"name": "r²SCAN", "program": "dft", "known_error": "In our tests on 21 metals, its reflectance near 633 nm missed the measured one by 4 percentage points in the median, but by 19 to 28 in copper, TiN and AuAl₂, and in an earlier test by 38 in VN."}, "notes": ["The spectrum is that of independent particles, without local fields or spin–orbit coupling. The free electrons' damping isn't calculated, but taken as 0.1 eV. The transitions between bands are smeared by 0.1 eV, and their lifetimes, which would smooth peaks and dips, are left out.", "A reflectance is a flat surface's at normal incidence, and the colour is that of its mirror reflection in daylight. They and ε are means over polarisations. The film is free-standing and has that mean ε, and the sunlight is AM1.5G. The sphere is far smaller than the wavelength, and a value for a range is a mean over photon energy. The dip is the lowest clear local minimum from 390 to 750 nm, and its place is only rough.", "The lowest plasmon is taken as the first energy at which ε₁ rises through zero with an ε₂ under 2, or under 5 if that zero is sharp. The strongest peak of energy loss can lie far higher."], "caution": "The crystal's structure or ground state is in some doubt; see the notes after the results.", "structure": {"cell": {"a": 4.53, "c": 9.102}, "sites": [["Mg", "2a", 0, 0, 0], ["Zr", "2b", 0, 0, 0.5], ["Zr", "4d", 0, 0.5, 0.25], ["N", "4c", 0, 0.5, 0], ["N", "4e", 0, 0, 0.2465]], "relaxed_in": "r²SCAN", "starting_structure": "a calculated one from the Alexandria database"}, "values": {"unscreened_plasma_energy_of_free_electrons_eV": 5.87, "least_unscreened_plasma_energy_over_polarisations_eV": 4.16, "polarisation_of_plasmon_and_onset": "across c", "lowest_plasmon_eV": 2.44, "interband_onset_eV": null, "width_of_clear_window_above_plasmon_eV": 0.23, "reflectance_percent": {"450 nm": 16, "550 nm": 58, "633 nm": 72, "650 nm": 73}, "permittivity_at_633_nm": {"ε1": -4.6, "ε2": 5.8}, "dip_in_reflectance": {"wavelength_nm": 480, "reflectance_percent": 12}, "interband_ε2": {"0.5 eV": 1.2, "0.75 eV": 0.44, "1 eV": 0.28, "1.25 eV": 0.44, "1.5 eV": 12, "2 eV": 5.0, "3 eV": 2.2, "5 eV": 4.9}, "plasmonic_quality_−ε1/ε2_at_633_nm": 0.79, "colour_CIELAB": {"L*": 78, "a*": 7, "b*": 56, "C*": 56}, "sunlight_absorbed_by_an_opaque_piece_percent": 38, "daylight_through_a_10_nm_film_percent": 68, "width_of_hyperbolic_range_eV": 0.42, "absorption_of_a_small_sphere_in_water_um2_per_um3": {"400 to 700 nm": 38, "700 to 1350 nm": 5.3}, "mean_interband_ε2_from_800_to_2500_nm": 2.0}, "ground_state": {"method": "r²SCAN", "program": "dft", "energy_above_hull_meV_per_atom": 14, "magnetic_order": "none"}, "notes_on_the_results": {"notes": ["The free electrons' plasma energy is 5.87 eV (6.6 across c and 4.2 along c). The plasmon is given for light polarised across c, where the crystal conducts best. With the transitions between bands, the lowest plasmon lies at 2.44 eV, where that polarisation's ε₁ rises through zero and ε₂, with the free electrons' part, is 0.70. By axis, the lowest plasmons are: 2.44 eV across c and 0.99 eV along c.", "Up to 8 eV, the mean ε₂ of the transitions between bands has local peaks of 12 at 1.6 eV and 9.0 at 6.7 eV. For light polarised across c, the ε₂ of the transitions between bands is already over 1 at 0.3 eV, the lowest energy that is looked at, so no onset is given. But it falls under 1 higher up. Counting only energies below 5 eV, it stays there longest from 0.57 eV, and that stretch ends at 1.40 eV. It stays under 1 from the plasmon up to 2.67 eV, which is a clear window of 0.23 eV.", "At 633 nm, by axis, ε is −4.9 + 1.5i across c and −3.9 + 15i along c. Depending on the polarisation, it reflects 81% across c and 55% along c, a contrast of 26 points.", "Between 0.5 and 5 eV, a small sphere of it in water absorbs with its most prominent peak at 2.09 eV, where its cross-section for each volume is 131 μm² per μm³ and ε is −3.4 + 1.2i for the polarisation that absorbs most. The sphere's plasmon needs ε₁ near −3.5 and a small ε₂.", "From 1.04 eV to 1.46 eV the crystal is hyperbolic: ε₁ is negative for one polarisation and positive for another, and in both larger in size than ε₂. The loss matters least at 1.24 eV, where ε is −21 + 2.5i across c and 13 + 1.6i along c. Its lower end is set by the positive ε₁, and just beyond it ε is 1.8 + 2.0i along c. Its upper end is set by the positive ε₁, and just beyond it ε is 25 + 27i along c.", "The remaining notes are on the crystal's structure and ground state.", "The crystal lies 14 meV per atom above another structure of this formula, one from our own calculations in space group Pm-3m."]}, "run_times": {"this_property": ["r²SCAN single point with independent-particle optics (8 atoms, 600 k-points, 46 empty bands): 7.3 min on 4 vCPUs (AMD EPYC)."]}}